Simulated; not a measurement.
{"formula": "Tl2PaBr4F2", "space_group": "C2/m", "property": "effective masses", "method": {"name": "r²SCAN+rVV10 without spin–orbit coupling or phonons, as the bare bands' conductivity masses, averaged over each edge's carriers at 300 K", "program": "The DFT code and BoltzTraP2 26.3.1"}, "notes": ["A carrier's mass is the harmonic mean over directions.", "The distance to the next band is the least at one k-point, among the states within 0.1 eV of the edge.", "A density-of-states mass is that of one band with both spins which would hold as many carriers.", "The moments are held in their order, which a real crystal may have lost at 300 K. Another order, even of nearly the same energy, can halve or double a heavy mass.", "Values are capped at 50 mₑ. A heavier mass is only rough, and the interpolation's noise can make it far too light.", "In reality an actinide's 5f bands are much changed by spin–orbit coupling and by correlation, which are left out, so the figures for any edge that is made of them are only a rough guide.", "Coordinates of k are in the reciprocal axes of the conventional cell.", "The remaining notes are on the crystal's structure and ground state.", "Few compounds of Pa have been made, so a missing competing phase is likelier than usual.", "A partly filled 5f shell has several states in r²SCAN, and a calculation can end in one that is up to 0.1 eV per atom above the lowest, with another gap and another ranking of the magnetic orders.", "r²SCAN puts the filled 5f levels of protactinium too high and the empty ones too low, so the real gap may be much wider than r²SCAN's, as it was by 1.5 to 2 eV in our tests of three dioxides.", "With spin–orbit coupling a gap in r²SCAN+rVV10 is usually too narrow, so it needn't be nearer the real one than the gap without.", "r²SCAN+rVV10 can choose the wrong magnetic order, or give one to a crystal that really has none."], "caution": "Some of these results are doubtful; see the notes after them.", "structure": {"cell": {"a": 11.616, "b": 7.871, "c": 5.69, "beta": 99.14}, "sites": [["Tl", "4i", 0.3321, 0, 0.6923], ["Pa", "2a", 0, 0, 0], ["Br", "8j", 0.1135, 0.262, 0.7772], ["F", "4i", 0.1396, 0, 0.2827]], "relaxed_in": "r²SCAN+rVV10", "starting_structure": "a calculated one from the Alexandria database"}, "values": {"electron_mass_mₑ": 9.4, "electron_masses_by_direction_mₑ": {"along b": 4.8, "at 17° from [10−1]": 10, "at 21° from [101]": "over 50"}, "electron_density_of_states_mass_mₑ": 9.4, "effective_density_of_conduction_states_at_300_K_per_cm3": 7.2e+20, "conduction_bottom_at": "near k = (0.78, 0, −0.17)", "distance_to_the_next_conduction_band_of_its_spin_eV": 0.0, "distance_to_the_conduction_bottom_of_the_other_spin_eV": 0.3, "hole_mass_mₑ": "over 50", "hole_masses_by_direction_mₑ": {"along b": "over 50", "at 8° from c": "over 50", "at 8° from the normal to the bc plane": "over 50"}, "hole_density_of_states_mass_mₑ": 15, "effective_density_of_valence_states_at_300_K_per_cm3": 1.5e+21, "valence_top_at": "Γ", "distance_to_the_next_valence_band_of_its_spin_eV": 2.51, "distance_to_the_valence_top_of_the_other_spin_eV": 2.54}, "ground_state": {"method": "r²SCAN+rVV10", "program": "dft", "energy_above_hull_meV_per_atom": 60, "magnetic_order": "ferromagnetic", "kind_of_order_is_decided_in_this_method": false}, "notes_on_the_results": {"notes": ["Electrons, whose edge lies at a point near k = (0.78, 0, −0.17): 4.85 mₑ along b, 10.4 at 17° from [10−1] and 56 at 21° from [101], with a harmonic mean of 9.37. Their density-of-states mass, that of one band with both spins which would hold as many carriers as all their valleys do, is 9.41 mₑ. At the edge's own wavevector, the next band of its spin lies 0.15 eV higher. Among the states within 0.1 eV of the edge, that vertical distance falls to zero. The other spin's edge lies about 0.30 eV higher.", "Holes, whose edge lies at Γ: 85 mₑ along b, 160 at 8° from c and 350 at 8° from the normal to the bc plane, with a harmonic mean of 140. Their density-of-states mass, that of one band with both spins which would hold as many carriers as all their valleys do, is 15.4 mₑ. At the edge's own wavevector, the next band of its spin lies 2.74 eV lower. Among the states within 0.1 eV of the edge, that vertical distance falls to about 2.51 eV. The other spin's edge lies about 2.54 eV lower.", "HSE06 puts the conduction bottom at zone-boundary point k = (1, 0, 0), so the electrons' masses may differ from these.", "The gap of these bands, 1.13 eV, is well under HSE06's, 2.87, so their edges may be other states than the real ones, or have other shapes.", "The remaining notes are on the crystal's structure and ground state.", "The ground state's moments on protactinium are the spins alone, without the orbital moments that spin–orbit coupling brings. The real moments on protactinium, and their order, may be quite different, or they may vanish.", "The magnetic order is undecided, since the lowest states are too close to rank with confidence.", "The gap depends on the order: in r²SCAN+rVV10 and on the same k-points, another state, with opposed spins and no net moment, has a gap that is 0.06 eV wider."], "on_the_method": {"known_error": "We have no test on magnets or on bands as narrow as its electrons' and holes', whose masses depend strongly on the functional, and whose real carriers often hop as small polarons."}}, "run_times": {"this_property": ["r²SCAN+rVV10 single point with band energies, 6 runs (9 atoms, 180 k-points, spin-polarised): from 8 s (bands at 95 k-points) to 20 s (bands at 320 k-points) on 16 vCPUs (AMD EPYC), summing to 75 s.", "BoltzTraP2, band interpolation and Boltzmann transport (9 atoms, 8 bands, 425 irreducible k-points): 6 s on 4 vCPUs (AMD EPYC).", "Together these used 20 vCPU-minutes."]}}